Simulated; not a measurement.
{"formula": "Li2Fe2SiO6", "space_group": "C222", "property": "refractive index and optical absorption", "method": {"name": "r²SCAN+U by independent particles, moved to HSE06's gap, without excitons, local fields, phonons or spin–orbit coupling", "program": "dft", "known_error": "We have no test on magnets, and in our tests on 54 other crystals with direct gaps over 1.2 eV, it missed the refractive index measured below the gap by 3% on average."}, "notes": ["In a magnet one shift for all transitions is crude, and those within an ion's own shell, which colour many such crystals, are missing.", "The onsets share the error of HSE06's gap. In our tests on 44 magnetic insulators of 3d metals, HSE06 missed the measured gap, mostly an edge of absorption, by 0.7 eV on average, and was usually too wide.", "The remaining notes are on the crystal's structure and ground state.", "In our tests on oxides, the gap in r²SCAN with a U missed measured ones by 0.5 eV on average, and was about as often too wide as too narrow.", "r²SCAN+U can choose the wrong magnetic order, or give one to a crystal that really has none."], "structure": {"cell": {"a": 5.276, "b": 9.555, "c": 6.008}, "sites": [["Li", "4i", 0, 0, 0.2828], ["Fe", "4k", 0.25, 0.25, 0.331], ["Si", "2b", 0, 0.5, 0], ["O", "4h", 0, 0.1651, 0.5], ["O", "8l", 0.1901, 0.4087, 0.155]], "relaxed_in": "r²SCAN+U (U = 2.5 eV on Fe)", "starting_structure": "a calculated one from the Alexandria database"}, "values": {"refractive_index_at_long_wavelengths": 1.7, "electronic_permittivity": 2.88, "refractive_index_at_589_nm": 1.74, "refractive_index_at_589_nm_by_polarisation": {"along a": 1.72, "along b": 1.76, "along c": 1.72}, "birefringence_at_long_wavelengths": 0.031, "birefringence_at_589_nm": 0.035, "abbe_number": 24, "onset_of_direct_absorption_at_1_per_μm_eV": 4.55, "onset_above_band_gap_eV": 0.08, "onset_of_direct_absorption_at_10_per_μm_eV": 4.66, "direct_absorption_at_589_nm_per_μm": 0, "efficiency_of_an_ideal_solar_cell_0.5_μm_thick_by_direct_absorption_percent": 0.0}, "ground_state": {"method": "r²SCAN+U", "program": "dft", "energy_above_hull_meV_per_atom": 96, "magnetic_order": "antiferromagnetic"}, "notes_on_the_results": {"notes": ["Every transition is moved up by 1.13 eV, which makes the least direct gap 4.54 eV, as in HSE06. The band gap in HSE06 is 4.47 eV, and without phonons nothing is absorbed between the two.", "The transition across r²SCAN+U's least direct gap is weak: its Kane energy 2|p|²/m is 0.25 eV, as a mean over polarisations (0.25 along a, 0.51 along b and 0.00 along c). That is summed over the 2 transitions within about 0.03 eV of the lowest. No transition at that point up to 3.0 eV higher has a mean Kane energy of 1 eV.", "The polarisations' onsets lie close together: their spread, from where one reaches 1 per μm to where all do, is 0.08 eV.", "Up to 12 eV, the mean ε₂, smoothed by 0.1 eV, has peaks of 3.0 at 5.6 eV and 2.4 at 6.6 eV."]}, "run_times": {"this_property": ["HSE06 single point with band energies (22 atoms, 24 k-points, bands at 2 k-points, spin-polarised): 56 s on 16 vCPUs (Intel Xeon).", "r²SCAN+U single point with independent-particle optics (22 atoms, 135 k-points, 164 bands, k·p interpolation between the k-points, spin-polarised): 2.5 min on 16 vCPUs (Intel Xeon).", "r²SCAN+U single point with independent-particle optics (22 atoms, 135 k-points, 1 k-point for the optics, 55 empty bands, spin-polarised): 2.0 min on 16 vCPUs (Intel Xeon).", "Together these used 88 vCPU-minutes."]}}